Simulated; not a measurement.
{"formula": "Sn5Te6", "space_group": "C2/m", "property": "surface energy and work function", "of": {"face": "(1 3 1)", "termination": "Sn5Te6, with Sn5Te6 at 3.09 Å beneath it as cut"}, "method": {"name": "r²SCAN+rVV10 on a slab", "program": "dft", "known_error": "In our r²SCAN tests, work functions were 0.2 eV too low on average and up to 0.7 (37 faces of 16 crystals), and five elements' mean surface energies within 21% of measurement; compounds' are untested."}, "notes": ["The surface stress is rough: in our test on one face of a metal, it went from 0.8 to 1.9 N/m with the mesh and the thickness.", "The cut breaks 8.7 Sn–Te (3.05 to 3.15 Å) bonds per nm², for the two new faces together.", "The slab is bare and stoichiometric. A learned potential (PET-OMat) chose its cut and starting positions, from which r²SCAN+rVV10 relaxed it. A reconstruction may have been missed, and no other thickness was tried.", "The values leave out spin–orbit coupling."], "caution": "Some of these results are doubtful; see the notes after them.", "structure": {"cell": {"a": 7.529, "b": 13.087, "c": 7.614, "beta": 109.47}, "sites": [["Sn", "2a", 0, 0, 0], ["Sn", "4g", 0, 0.3253, 0], ["Sn", "4h", 0, 0.1609, 0.5], ["Te", "4i", 0.2528, 0, 0.7511], ["Te", "8j", 0.2454, 0.3352, 0.7455]], "relaxed_in": "r²SCAN+rVV10", "starting_structure": "a calculated one from the Alexandria database", "slab": {"atoms": 44, "thickness_A": 12.4, "surface_cell": {"a": 9.79, "b": 12.36, "gamma": 108.9}}}, "values": {"surface_energy_J_per_m2": 0.32, "work_function_eV": 4.7, "tensile_surface_stress_averaged_over_directions_N_per_m": 0.4, "outer_atoms_move_out_from_slab_middle_A": {"Sn": {"least": -0.25, "greatest": -0.07}, "Te": {"least": 0.08, "greatest": 0.46}}}, "ground_state": {"method": "r²SCAN+rVV10", "program": "dft", "energy_above_hull_meV_per_atom": 14, "magnetic_order": "none"}, "notes_on_the_results": {"notes": ["The atoms of so soft a crystal can stay where the learned potential left them, with forces under the limit, so the outer atoms' moves are unsure."]}, "run_times": {"this_property": ["The learned potential PET-OMat, first guess at the structure, which DFT may not use (11 atoms): 11 s on 4 vCPUs (AMD EPYC).", "The learned potential PET-OMat, screening and relaxations of candidate slabs, 3 runs (at most 112 atoms): from 43 s (1 face) to 5.4 min (17 faces) on 16 vCPUs (AMD EPYC), summing to 6.9 min.", "r²SCAN+rVV10 relaxation in a fixed cell, 4 runs (cell with vacuum): from 26 s (22 atoms, 25 k-points, 6 steps) to 2.9 min (44 atoms, 12 k-points, 5 steps) on 16 vCPUs, summing to 5.2 min.", "r²SCAN+rVV10 single point, 8 runs: from 17 s (11 atoms, 640 k-points) to 3.2 min (44 atoms, 30 k-points, cell with vacuum) on 16 vCPUs, summing to 9.7 min.", "Together these used 5.8 vCPU-hours.", "These runs were for 4 cuts of its faces together."]}}